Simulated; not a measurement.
{"series": "Responses to fields and strains: AlN with 4 X on cation sites, in a cell of 48 formula units, with the dopants in quasi-random arrangement 2, stress-free", "what_changes": "the element X", "about": "These values are gathered from the members' own records, and the series may have further members that aren't given here. A pair of members is compared in the methods that have both. The methods disagree on it if two put it in opposite orders, each by more than any stated margin, and it's otherwise too close to tell if one is within that margin. Signs are counted likewise. A percentage is null where the mean size is within the margin. Agreement between methods doesn't show that they're right.", "quantities": [{"quantity": "the wurtzite phase's static permittivity along c", "methods_and_checks": ["DFT, for one domain at 0 K, from structures that the learned potential PET-MAD proposed. Each functional has its own relaxations. Against measurements, the static permittivity of stress-free cells in r²SCAN+rVV10 had errors of −35 to +15% (9 values) in AlN and its alloys."], "members": [{"member": "B", "r²SCAN+rVV10": 9.53, "r²SCAN": 9.56, "PBEsol": 10.11, "LDA": 9.82, "HSE06": 9.45}, {"member": "Y", "r²SCAN+rVV10": 10.15, "r²SCAN": 10.17, "PBEsol": 10.85, "LDA": 10.57, "HSE06": 10.13}, {"member": "La", "r²SCAN+rVV10": 11.46, "r²SCAN": 11.47, "PBEsol": 12.24, "LDA": 12.02, "HSE06": 11.26}, {"member": "In", "r²SCAN+rVV10": 9.45, "r²SCAN": 9.48, "PBEsol": 10.11, "LDA": 9.82, "HSE06": 9.41}], "agreement": {"margin": 0.05, "all methods": {"on_each_member's_sign": {"agree": 4, "disagree": 0}, "on_each_pair's_order": {"agree": 5, "disagree": 0, "too_close_to_tell": 1}}, "r²SCAN against r²SCAN+rVV10": {"on_each_member's_sign": {"agree": 4, "disagree": 0}, "on_each_pair's_order": {"agree": 6, "disagree": 0}, "mean_difference": 0.0225, "mean_absolute_difference_as_percent_of_the_mean_size": 0.2, "mean_absolute_difference_in_changes_between_members_as_percent_of_their_mean_size": 1.1}, "PBEsol against r²SCAN+rVV10": {"on_each_member's_sign": {"agree": 4, "disagree": 0}, "on_each_pair's_order": {"agree": 5, "disagree": 0, "too_close_to_tell": 1}, "mean_difference": 0.68, "mean_absolute_difference_as_percent_of_the_mean_size": 6.7, "mean_absolute_difference_in_changes_between_members_as_percent_of_their_mean_size": 9.6}, "LDA against r²SCAN+rVV10": {"on_each_member's_sign": {"agree": 4, "disagree": 0}, "on_each_pair's_order": {"agree": 5, "disagree": 0, "too_close_to_tell": 1}, "mean_difference": 0.41, "mean_absolute_difference_as_percent_of_the_mean_size": 4.0, "mean_absolute_difference_in_changes_between_members_as_percent_of_their_mean_size": 12.9}, "HSE06 against r²SCAN+rVV10": {"on_each_member's_sign": {"agree": 4, "disagree": 0}, "on_each_pair's_order": {"agree": 5, "disagree": 0, "too_close_to_tell": 1}, "mean_difference": -0.085, "mean_absolute_difference_as_percent_of_the_mean_size": 0.8, "mean_absolute_difference_in_changes_between_members_as_percent_of_their_mean_size": 8.7}}}, {"quantity": "the wurtzite phase's e33, in C/m²", "methods_and_checks": ["DFT, for one domain at 0 K, from structures that the learned potential PET-MAD proposed. Each functional has its own relaxations. Against measurements, the constants e of stress-free cells in r²SCAN+rVV10 had errors of −13 to +24% (14 values) in AlN and its alloys."], "members": [{"member": "B", "r²SCAN+rVV10": 1.43, "r²SCAN": 1.38, "PBEsol": 1.54, "LDA": 1.6, "HSE06": 1.47}, {"member": "Y", "r²SCAN+rVV10": 1.69, "r²SCAN": 1.64, "PBEsol": 1.78, "LDA": 1.85, "HSE06": 1.72}, {"member": "La", "r²SCAN+rVV10": 1.58, "r²SCAN": 1.53, "PBEsol": 1.67, "LDA": 1.75, "HSE06": 1.58}, {"member": "In", "r²SCAN+rVV10": 1.44, "r²SCAN": 1.39, "PBEsol": 1.49, "LDA": 1.55, "HSE06": 1.45}], "agreement": {"margin": 0.015, "all methods": {"on_each_member's_sign": {"agree": 4, "disagree": 0}, "on_each_pair's_order": {"agree": 5, "disagree": 0, "too_close_to_tell": 1}}, "r²SCAN against r²SCAN+rVV10": {"on_each_member's_sign": {"agree": 4, "disagree": 0}, "on_each_pair's_order": {"agree": 5, "disagree": 0, "too_close_to_tell": 1}, "mean_difference": -0.05, "mean_absolute_difference_as_percent_of_the_mean_size": 3.3, "mean_absolute_difference_in_changes_between_members_as_percent_of_their_mean_size": 0.0}, "PBEsol against r²SCAN+rVV10": {"on_each_member's_sign": {"agree": 4, "disagree": 0}, "on_each_pair's_order": {"agree": 5, "disagree": 0, "too_close_to_tell": 1}, "mean_difference": 0.085, "mean_absolute_difference_as_percent_of_the_mean_size": 5.5, "mean_absolute_difference_in_changes_between_members_as_percent_of_their_mean_size": 19.6}, "LDA against r²SCAN+rVV10": {"on_each_member's_sign": {"agree": 4, "disagree": 0}, "on_each_pair's_order": {"agree": 5, "disagree": 0, "too_close_to_tell": 1}, "mean_difference": 0.153, "mean_absolute_difference_as_percent_of_the_mean_size": 9.9, "mean_absolute_difference_in_changes_between_members_as_percent_of_their_mean_size": 20.7}, "HSE06 against r²SCAN+rVV10": {"on_each_member's_sign": {"agree": 4, "disagree": 0}, "on_each_pair's_order": {"agree": 5, "disagree": 0, "too_close_to_tell": 1}, "mean_difference": 0.02, "mean_absolute_difference_as_percent_of_the_mean_size": 1.3, "mean_absolute_difference_in_changes_between_members_as_percent_of_their_mean_size": 15.2}}}, {"quantity": "the wurtzite phase's d33 with its plane clamped, in pm/V", "methods_and_checks": ["DFT, for one domain at 0 K, from structures that the learned potential PET-MAD proposed. Each functional has its own relaxations. Against measurements, the constants d of stress-free cells in r²SCAN+rVV10 had errors of −22 to +28% (9 values) in AlN and its alloys."], "members": [{"member": "B", "r²SCAN+rVV10": 3.59, "r²SCAN": 3.47, "PBEsol": 4.17, "LDA": 4.15, "HSE06": 3.72}, {"member": "Y", "r²SCAN+rVV10": 5.18, "r²SCAN": 5.03, "PBEsol": 5.92, "LDA": 5.88, "HSE06": 5.33}, {"member": "La", "r²SCAN+rVV10": 4.77, "r²SCAN": 4.61, "PBEsol": 5.47, "LDA": 5.48, "HSE06": 4.8}, {"member": "In", "r²SCAN+rVV10": 3.87, "r²SCAN": 3.75, "PBEsol": 4.32, "LDA": 4.28, "HSE06": 3.92}], "agreement": {"margin": 0.05, "all methods": {"on_each_member's_sign": {"agree": 4, "disagree": 0}, "on_each_pair's_order": {"agree": 6, "disagree": 0}}, "r²SCAN against r²SCAN+rVV10": {"on_each_member's_sign": {"agree": 4, "disagree": 0}, "on_each_pair's_order": {"agree": 6, "disagree": 0}, "mean_difference": -0.137, "mean_absolute_difference_as_percent_of_the_mean_size": 3.2, "mean_absolute_difference_in_changes_between_members_as_percent_of_their_mean_size": 2.6}, "PBEsol against r²SCAN+rVV10": {"on_each_member's_sign": {"agree": 4, "disagree": 0}, "on_each_pair's_order": {"agree": 6, "disagree": 0}, "mean_difference": 0.618, "mean_absolute_difference_as_percent_of_the_mean_size": 14.2, "mean_absolute_difference_in_changes_between_members_as_percent_of_their_mean_size": 17.5}, "LDA against r²SCAN+rVV10": {"on_each_member's_sign": {"agree": 4, "disagree": 0}, "on_each_pair's_order": {"agree": 6, "disagree": 0}, "mean_difference": 0.595, "mean_absolute_difference_as_percent_of_the_mean_size": 13.7, "mean_absolute_difference_in_changes_between_members_as_percent_of_their_mean_size": 18.3}, "HSE06 against r²SCAN+rVV10": {"on_each_member's_sign": {"agree": 4, "disagree": 0}, "on_each_pair's_order": {"agree": 6, "disagree": 0}, "mean_difference": 0.09, "mean_absolute_difference_as_percent_of_the_mean_size": 2.1, "mean_absolute_difference_in_changes_between_members_as_percent_of_their_mean_size": 7.8}}}, {"quantity": "the wurtzite phase's thickness coupling kt², in %", "methods_and_checks": ["DFT, for one domain at 0 K, from structures that the learned potential PET-MAD proposed. Each functional has its own relaxations. Against measurements, the coupling of stress-free cells in r²SCAN+rVV10 had errors of −4 to +94% (7 values) in AlN and its alloys."], "members": [{"member": "B", "r²SCAN+rVV10": 5.7, "r²SCAN": 5.3, "PBEsol": 6.7, "LDA": 7.1, "HSE06": 6.1}, {"member": "Y", "r²SCAN+rVV10": 8.9, "r²SCAN": 8.4, "PBEsol": 9.9, "LDA": 10.4, "HSE06": 9.3}, {"member": "La", "r²SCAN+rVV10": 6.9, "r²SCAN": 6.5, "PBEsol": 7.8, "LDA": 8.3, "HSE06": 7.1}, {"member": "In", "r²SCAN+rVV10": 6.2, "r²SCAN": 5.9, "PBEsol": 6.7, "LDA": 7.1, "HSE06": 6.4}], "agreement": {"margin": 0.15, "all methods": {"on_each_member's_sign": {"agree": 4, "disagree": 0}, "on_each_pair's_order": {"agree": 5, "disagree": 0, "too_close_to_tell": 1}}, "r²SCAN against r²SCAN+rVV10": {"on_each_member's_sign": {"agree": 4, "disagree": 0}, "on_each_pair's_order": {"agree": 6, "disagree": 0}, "mean_difference": -0.4, "mean_absolute_difference_as_percent_of_the_mean_size": 5.8, "mean_absolute_difference_in_changes_between_members_as_percent_of_their_mean_size": 5.8}, "PBEsol against r²SCAN+rVV10": {"on_each_member's_sign": {"agree": 4, "disagree": 0}, "on_each_pair's_order": {"agree": 5, "disagree": 0, "too_close_to_tell": 1}, "mean_difference": 0.85, "mean_absolute_difference_as_percent_of_the_mean_size": 12.3, "mean_absolute_difference_in_changes_between_members_as_percent_of_their_mean_size": 15.5}, "LDA against r²SCAN+rVV10": {"on_each_member's_sign": {"agree": 4, "disagree": 0}, "on_each_pair's_order": {"agree": 5, "disagree": 0, "too_close_to_tell": 1}, "mean_difference": 1.3, "mean_absolute_difference_as_percent_of_the_mean_size": 18.8, "mean_absolute_difference_in_changes_between_members_as_percent_of_their_mean_size": 17.5}, "HSE06 against r²SCAN+rVV10": {"on_each_member's_sign": {"agree": 4, "disagree": 0}, "on_each_pair's_order": {"agree": 6, "disagree": 0}, "mean_difference": 0.3, "mean_absolute_difference_as_percent_of_the_mean_size": 4.3, "mean_absolute_difference_in_changes_between_members_as_percent_of_their_mean_size": 7.8}}}, {"quantity": "the wurtzite phase's C33, in GPa", "methods_and_checks": ["DFT, for one domain at 0 K, from structures that the learned potential PET-MAD proposed. Each functional has its own relaxations. Against measurements, the stiffness of stress-free cells in r²SCAN+rVV10 had errors of −16 to +14% (19 values) in AlN and its alloys."], "members": [{"member": "B", "r²SCAN+rVV10": 397.0, "r²SCAN": 396.0, "PBEsol": 369.0, "LDA": 386.0, "HSE06": 396.0}, {"member": "Y", "r²SCAN+rVV10": 327.0, "r²SCAN": 327.0, "PBEsol": 300.0, "LDA": 314.0, "HSE06": 323.0}, {"member": "La", "r²SCAN+rVV10": 332.0, "r²SCAN": 331.0, "PBEsol": 306.0, "LDA": 320.0, "HSE06": 330.0}, {"member": "In", "r²SCAN+rVV10": 372.0, "r²SCAN": 371.0, "PBEsol": 345.0, "LDA": 362.0, "HSE06": 370.0}], "agreement": {"margin": 1.5, "all methods": {"on_each_member's_sign": {"agree": 4, "disagree": 0}, "on_each_pair's_order": {"agree": 6, "disagree": 0}}, "r²SCAN against r²SCAN+rVV10": {"on_each_member's_sign": {"agree": 4, "disagree": 0}, "on_each_pair's_order": {"agree": 6, "disagree": 0}, "mean_difference": -0.75, "mean_absolute_difference_as_percent_of_the_mean_size": 0.2, "mean_absolute_difference_in_changes_between_members_as_percent_of_their_mean_size": 1.2}, "PBEsol against r²SCAN+rVV10": {"on_each_member's_sign": {"agree": 4, "disagree": 0}, "on_each_pair's_order": {"agree": 6, "disagree": 0}, "mean_difference": -27.0, "mean_absolute_difference_as_percent_of_the_mean_size": 7.6, "mean_absolute_difference_in_changes_between_members_as_percent_of_their_mean_size": 2.4}, "LDA against r²SCAN+rVV10": {"on_each_member's_sign": {"agree": 4, "disagree": 0}, "on_each_pair's_order": {"agree": 6, "disagree": 0}, "mean_difference": -11.5, "mean_absolute_difference_as_percent_of_the_mean_size": 3.2, "mean_absolute_difference_in_changes_between_members_as_percent_of_their_mean_size": 4.0}, "HSE06 against r²SCAN+rVV10": {"on_each_member's_sign": {"agree": 4, "disagree": 0}, "on_each_pair's_order": {"agree": 6, "disagree": 0}, "mean_difference": -2.25, "mean_absolute_difference_as_percent_of_the_mean_size": 0.6, "mean_absolute_difference_in_changes_between_members_as_percent_of_their_mean_size": 3.6}}}]}